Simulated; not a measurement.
{"formula": "K4MgH6", "space_group": "P4/mnc", "property": "electric field gradients and quadrupole couplings", "method": {"name": "r²SCAN", "program": "dft", "known_error": "In our tests on 74 crystals, 83 quadrupole couplings of various elements lay typically 10% from the measured ones, and within 25% four times in five, though small ones can be far off."}, "notes": ["The gradients are for atoms at rest. Vzz is the tensor's principal value of largest size. A coupling is the size of eQVzz/h, for the isotope's tabulated quadrupole moment Q (Stone, IAEA, INDC(NDS)-0833, 2021). A site's number counts its element's sites in the structure's order.", "Our tests had no ²H.", "The remaining notes are on the crystal's structure and ground state.", "The gap in r²SCAN is typically 20 to 30% too narrow, by our tests."], "structure": {"cell": {"a": 7.41, "c": 7.779}, "sites": [["K", "8g", 0.1721, 0.6721, 0.25], ["Mg", "2a", 0, 0, 0], ["H", "4e", 0, 0, 0.2491], ["H", "8h", 0.0843, 0.2697, 0]], "relaxed_in": "r²SCAN", "starting_structure": "a calculated one from the Alexandria database"}, "values": {"sites": {"K": {"Vzz_1e21_V_per_m2": -3.32, "asymmetry": 0.17, "isotope": "39K", "quadrupole_coupling_size_MHz": 4.84, "highest_NQR_line_MHz": 2.43}, "Mg": {"Vzz_1e21_V_per_m2": -1.62, "asymmetry": 0.0, "Vzz_axis": "along c (towards a neighbouring H)", "isotope": "25Mg", "quadrupole_coupling_size_MHz": 7.78, "highest_NQR_line_MHz": 2.33}, "H1": {"Vzz_1e21_V_per_m2": 0.22, "asymmetry": 0.0, "isotope": "2H", "quadrupole_coupling_size_MHz": 0.015, "highest_NQR_line_MHz": 0.011}, "H2": {"Vzz_1e21_V_per_m2": 0.1, "asymmetry": 0.05, "isotope": "2H", "quadrupole_coupling_size_MHz": 0.0069, "highest_NQR_line_MHz": 0.0053}}}, "ground_state": {"method": "r²SCAN", "program": "dft", "energy_above_hull_meV_per_atom": 58, "magnetic_order": "none"}, "run_times": {"this_property": ["r²SCAN single point with electric field gradients (22 atoms, 5×5×5 k-mesh): 16 s on 4 vCPUs (Intel Xeon)."]}}